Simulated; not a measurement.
{"formula": "RbSn2Cl5", "space_group": "I4/mcm", "property": "effective masses", "method": {"name": "r²SCAN+rVV10 without spin–orbit coupling or phonons, as the bare bands' conductivity masses, averaged over each edge's carriers at 300 K", "program": "The DFT code and BoltzTraP2 26.3.1", "known_error": "In our tests against HSE06 with spin–orbit coupling, r²SCAN's mean masses were 8% off for the electrons of 12 semiconductors and 13% off for the holes of nine, which were mostly too light."}, "notes": ["A carrier's mass is the harmonic mean over directions.", "The distance to the next band is the least at one k-point, among the states within 0.1 eV of the edge.", "Spin–orbit coupling on its heavy atoms can change the masses markedly.", "Values are capped at 50 mₑ. A heavier mass is only rough, and the interpolation's noise can make it far too light.", "Coordinates of k are in the reciprocal axes of the conventional cell.", "The remaining notes are on the crystal's structure and ground state.", "The gap of a halide in r²SCAN+rVV10 is typically 25 to 35% too narrow, by our tests."], "values": {"electron_mass_mₑ": 0.56, "electron_masses_by_direction_mₑ": {"in the ab plane": 0.38, "along c": "over 50"}, "electron_density_of_states_mass_mₑ": 1.4, "effective_density_of_conduction_states_at_300_K_per_cm3": 4e+19, "conduction_bottom_at": "zone-boundary point k = (0, 0, 1)", "distance_to_the_next_conduction_band_eV": 0.28, "hole_mass_mₑ": 1.9, "hole_masses_by_direction_mₑ": {"in the ab plane": 1.7, "along c": 2.2}, "hole_density_of_states_mass_mₑ": 4.7, "effective_density_of_valence_states_at_300_K_per_cm3": 2.5e+20, "valence_top_at": "near k = (0.31, 0.31, 1)", "distance_to_the_next_valence_band_eV": 0.03}, "structure": {"cell": {"a": 7.99, "c": 14.056}, "sites": [["Rb", "4a", 0, 0, 0.25], ["Sn", "8h", 0.1751, 0.6751, 0], ["Cl", "4c", 0, 0, 0], ["Cl", "16l", 0.1669, 0.6669, 0.3665]], "relaxed_in": "r²SCAN+rVV10", "starting_structure": "a calculated one from the Materials Cloud three-dimensional crystals database, as copied in the data set Massive Atomic Diversity"}, "ground_state": {"method": "r²SCAN+rVV10", "program": "dft", "energy_above_hull_meV_per_atom": 0, "magnetic_order": "none"}, "notes_on_the_results": {"notes": ["Electrons, whose edge lies at the zone-boundary point k = (0, 0, 1): 0.38 mₑ in the ab plane and 120 along c, with a harmonic mean of 0.56. Their density-of-states mass, with all bands and valleys, is 1.37 mₑ. At the edge's own wavevector, the next band lies 0.31 eV higher. Among the states within 0.1 eV of the edge, that vertical distance falls to about 0.28 eV."]}, "run_times": {"this_property": ["r²SCAN+rVV10 single point with band energies, 6 runs (16 atoms, 3×3×3 k-mesh): from 8 s (bands at 20 k-points) to 27 s (bands at 320 k-points) on 16 vCPUs (AMD EPYC), summing to 1.7 min.", "BoltzTraP2, band interpolation and Boltzmann transport (16 atoms, 6 bands, 436 irreducible k-points): 11 s on 4 vCPUs (Intel Xeon).", "Together these used 28 vCPU-minutes."]}}